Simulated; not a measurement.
{"formula": "Cs2BaNpO5", "space_group": "Immm", "property": "relaxed structure and formation energy", "method": {"name": "r²SCAN+U (U = 1 eV on Np)", "program": "dft", "known_error": "On 18 oxides and halides of Np and Pu in our tests, each left out of the fit of its elements' energies, it missed measured formation enthalpies by 0.04 eV per atom on average, but, partly against estimated enthalpies, it put some halides 0.05 to 0.27 too low."}, "notes": ["A learned potential took the relaxation's first steps, and DFT finished it. No distortion of lower symmetry was looked for, except any that an order of spins or orbitals brings, so the crystal may be unstable against one.", "The values with spin–orbit coupling rest on a further run, with no atom moved and the spins started along c. All the others leave it out.", "The hull is built from a list of measured and predicted phases of these elements, in the same method. Most of those were relaxed by a learned potential and then loosely by DFT, which in a few left the potential's cell as it was.", "The energies of the metals with a U, and of O₂, F₂ and Cl₂, each have a shift that is fitted to measured formation enthalpies.", "A label such as O1 counts that element's sites, in the structure's order.", "The formation energy is relative to bcc Cs, bcc Ba, Np's fitted energy and O₂'s fitted energy.", "Our list of phases has no other structure of this formula, so none was compared.", "The moments on neptunium are the spins alone, without the orbital moment, which opposes the spin and is usually as large or larger. The real moments on neptunium, and their order, may be quite different, or they may vanish.", "Neptunium has no stable isotope, so this crystal is radioactive.", "Its gap is called direct or indirect in the zone of the magnetic cell, which is twice as large as the crystal's primitive cell and folds its bands.", "The formation energy isn't corrected for spin–orbit coupling.", "In our tests on NpO₂ and PuO₂, the gap in r²SCAN+U was 0.9 to 1.4 eV too narrow (against the measured gaps in McCleskey et al., J. Appl. Phys. 113, 013515, 2013).", "With spin–orbit coupling a gap in r²SCAN+U is usually too narrow, so it needn't be nearer the real one than the gap without.", "r²SCAN+U can choose the wrong magnetic order, or give one to a crystal that really has none."], "caution": "Some of these results are doubtful; see the notes after them.", "values": {"formation_energy_eV_per_atom": -2.69, "energy_above_hull_meV_per_atom": 30, "band_gap_eV": 2.77, "gap_is_direct": true, "least_direct_gap_eV": 2.77, "density_g_per_cm3": 6.4, "volume_Å3_per_atom": 20.75, "magnetic_order": "antiferromagnetic", "kind_of_order_is_decided_in_this_method": true, "net_moment_μB_per_formula_unit": 0.0, "band_gap_with_spin_orbit_eV": 2.15, "dimensions_of_bonding": 3, "is_polar": false, "nearest_neighbours_Å": {"Np–O": 2.03, "Ba–O": 3.02, "Cs–O": 3.04}, "neighbours": {"Cs": "7 O (2 at 3.04 and 5 at 3.12 Å)", "Ba": "10 O (8 at 3.02 and 2 at 3.07 Å)", "Np": "6 O (4 at 2.03 and 2 at 2.14 Å) [NpO₆ octahedron]", "O1": "2 Np at 2.14 Å (180° apart), 2 Ba at 3.07 Å and 2 Cs at 3.12 Å", "O2": "1 Np at 2.03 Å, 2 Ba at 3.02 Å and 3 Cs (1 at 3.04 and 2 at 3.12 Å)"}, "shortest_distances_of_other_pairs_Å": {"Ba–Np": 3.74, "Cs–Np": 3.79, "Cs–Cs": 3.84}, "lowest_mixture_of_other_formulas": [{"formula": "Ba3NpO6", "space_group": "P2_1/c", "share_of_atoms": 0.37, "formation_energy_eV_per_atom": -3.19, "structure_is_from": "our own calculations"}, {"formula": "Cs4NpO5", "space_group": "I4/m", "share_of_atoms": 0.37, "formation_energy_eV_per_atom": -2.3, "structure_is_by_analogy": true}, {"formula": "Cs2NpO4", "space_group": "I4/mmm", "share_of_atoms": 0.259, "formation_energy_eV_per_atom": -2.649, "structure_is_from": "the Materials Project"}], "energy_above_that_mixture_meV_per_atom": 30}, "structure": {"cell": {"a": 4.289, "b": 6.134, "c": 14.195}, "sites": [["Cs", "4i", 0, 0, 0.2802], ["Ba", "2b", 0, 0.5, 0.5], ["Np", "2d", 0.5, 0, 0.5], ["O", "2c", 0.5, 0.5, 0], ["O", "8l", 0, 0.2607, 0.0984]], "relaxed_in": "r²SCAN+U (U = 1 eV on Np)", "before_relaxation": {"source": "a calculated one from the Alexandria database", "space_group": "Immm", "cell": {"a": 4.314, "b": 6.219, "c": 14.345}, "sites": [["Cs", "4i", 0, 0, 0.2812], ["Ba", "2b", 0, 0.5, 0.5], ["Np", "2d", 0.5, 0, 0.5], ["O", "2c", 0.5, 0.5, 0], ["O", "8l", 0, 0.2625, 0.0984]]}}, "notes_on_the_results": {"notes": ["Through its 10 O, Ba shares faces with 2 Ba and 4 Np, and corners with 2 Ba. Through its 6 O, Np shares faces with 4 Ba, and corners with 2 Np (Np–O–Np 180°). That count leaves out Cs.", "Occupations of the f shells' natural orbitals, out of 1 for each spin, with U = 1 eV on Np: Np, majority 1.00, 0.43 × 2, 0.27, 0.15, 0.13, 0.12 and minority 0.32, 0.31, 0.19, 0.14, 0.12 × 2, 0.00. These 5f orbitals are found without spin–orbit coupling, which would mix them, so the real states are combinations of them.", "The electrons with a U may settle in several states, and this is the lowest that a search found in this cell."]}, "run_times": {"relaxation_and_ground_state": ["The learned potential PET-OMat, first guess at the structure, which DFT may not use (9 atoms): 7 s on 4 vCPUs (Intel Xeon).", "r²SCAN+U single point, 14 runs: from 11 s (9 atoms, 48 k-points, light settings) to 70 s (9 atoms, 240 k-points, spin-polarised) on 4 vCPUs (Intel Xeon), summing to 8.9 min.", "r²SCAN+U single point, 3 runs (spin-polarised): from 13 s (18 atoms, 40 k-points, light settings) to 42 s (18 atoms, 120 k-points) on 16 vCPUs (Intel Xeon), summing to 79 s.", "r²SCAN+U search for the lowest filling of the orbitals, 2 runs (spin-polarised, light settings): 26 s (18 atoms, 8 k-points) and 90 s (9 atoms, 15 k-points) on 4 vCPUs (Intel Xeon).", "r²SCAN+U relaxation (9 atoms, 48 k-points, spin-polarised, 6 steps): 1.9 min on 4 vCPUs (Intel Xeon).", "r²SCAN+U single point with band energies, 3 runs (18 atoms, spin-polarised): from 20 s (3×3×3 k-mesh, bands at 10 k-points) to 63 s (120 k-points, bands at 77 k-points) on 16 vCPUs (Intel Xeon), summing to 2.2 min.", "r²SCAN+U+SOC single point with band energies, 2 runs (18 atoms, 3×3×3 k-mesh): 2.1 min (bands at 10 k-points) and 14 min (with a search for the band edges over many further k-points) on 16 vCPUs (Intel Xeon).", "Together these used 6.1 vCPU-hours."]}}